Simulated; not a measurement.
{"formula": "Rb2EuGaSi4O12", "space_group": "C2/c", "property": "Bader charges", "method": {"name": "r²SCAN, with Bader's analysis of the density", "program": "our DFT code", "known_error": "In our tests on over 100 crystals, our DFT code's and VASP's mean charges of an element differed by 0.01 e in the median, and by about 0.3 e at most, in perchlorates, where our DFT code's match a calculation with all the electrons."}, "notes": ["Sites are numbered by element in the order of the structure's list, and are given only where an element's atoms differ by 0.05 e or more.", "A Bader charge is not an oxidation state: in a salt it's usually smaller, and in an alloy it also counts how the atoms share the space.", "Our own script averages the atoms' charges, and gives any maximum of the density on a bond between two like atoms of a non-metal or metalloid to those atoms.", "The remaining notes are on the crystal's structure and ground state.", "r²SCAN puts Eu's filled 4f levels too high, which narrows the gap of a compound of divalent Eu or closes it, and its volume can be 5% too small. It also binds trivalent Eu too weakly, by about 0.6 eV for each Eu atom beyond its usual error, in our test against measurement.", "Beside the open 4f shell of trivalent Ce, Eu or Yb, the gap in r²SCAN usually opens at the 4f levels, and was 4 to 8 times too narrow in our tests on five oxides.", "r²SCAN can choose the wrong magnetic order, or give one to a crystal that really has none."], "caution": "The crystal's structure or ground state is in some doubt; see the notes after the results.", "structure": {"cell": {"a": 27.12, "b": 7.354, "c": 14.936, "beta": 123.51}, "sites": [["Rb", "8f", 0.0348, 0.237, 0.4544], ["Rb", "8f", 0.1917, 0.0039, 0.9647], ["Eu", "8f", 0.231, 0.2179, 0.7501], ["Ga", "8f", 0.0694, 0.1991, 0.7258], ["Si", "8f", 0.0625, 0.2694, 0.9229], ["Si", "8f", 0.1194, 0.1404, 0.1617], ["Si", "8f", 0.1618, 0.4753, 0.2961], ["Si", "8f", 0.167, 0.4713, 0.5082], ["O", "8f", 0.005, 0.3237, 0.6201], ["O", "8f", 0.0675, 0.1381, 0.8417], ["O", "8f", 0.0727, 0.0101, 0.1655], ["O", "8f", 0.0927, 0.1536, 0.0334], ["O", "8f", 0.0974, 0.4598, 0.9427], ["O", "8f", 0.1124, 0.3426, 0.201], ["O", "8f", 0.1395, 0.3143, 0.7717], ["O", "8f", 0.1717, 0.2946, 0.5755], ["O", "8f", 0.1754, 0.4035, 0.4113], ["O", "8f", 0.1871, 0.0767, 0.2287], ["O", "8f", 0.212, 0.3653, 0.0741], ["O", "8f", 0.2221, 0.4789, 0.3]], "relaxed_in": "r²SCAN", "starting_structure": "a measured one from the Crystallography Open Database"}, "values": {"mean_charges_e": {"Rb": 0.9, "Eu": 2.19, "Ga": 2.0, "Si": 3.33, "O": -1.61}, "charges_of_unlike_sites_e": {"O1": -1.54, "O2": -1.54, "O3": -1.56, "O4": -1.7, "O5": -1.7, "O6": -1.7, "O7": -1.55, "O8": -1.56, "O9": -1.7, "O10": -1.6, "O11": -1.57, "O12": -1.57}, "mean_basin_volumes_Å3": {"Rb": 27.0, "Eu": 15.4, "Ga": 8.6, "Si": 2.8, "O": 17.6}}, "ground_state": {"method": "r²SCAN", "program": "our DFT code", "energy_above_hull_meV_per_atom": 0, "magnetic_order": "ferromagnetic", "kind_of_order_is_decided_in_this_method": false}, "notes_on_the_results": {"notes": ["The basins leave out 3% of the cell, where the density is under 0.001 electrons per bohr³.", "The remaining notes are on the crystal's structure and ground state.", "Its Eu has a moment of about 6 μB, which marks it as trivalent, or nearly so. The real trivalent ion has no moment in its ground state, since its orbital moment, which is left out here, cancels its spin. r²SCAN also puts its one empty majority-spin 4f level at or just above the Fermi level, which closes any real gap or makes it far too narrow.", "The magnetic order is undecided, since the lowest states are too close to rank with confidence."]}, "run_times": {"this_property": ["Our DFT code, r²SCAN single point with Bader charges (80 atoms, 40 k-points, spin-polarised): 15 min on 32 vCPUs (Intel Xeon)."]}}